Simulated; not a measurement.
{"formula": "Cd2TeSe", "space_group": "P-4m2", "property": "point defect", "of": {"defect": "interstitial Te"}, "method": {"name": "r²SCAN+rVV10 supercell at one k-point, searched from several starting structures in PBEsol, corrected for its size, and set against HSE06's band edges", "program": "VASP 6.6.1, with our DFT code for the band edges and the permittivity, and pydefect 0.10.1 for the correction", "known_error": "This sort of defect wasn't checked systematically, but donors' levels deeper than 0.1 eV were 0.4 eV from measured ones on average, and anion vacancies' 0.6 eV; formation energies were 0.5 eV off for Schottky and Frenkel pairs, nearly all in halides, and a like calculation of neutral oxygen vacancies was 0.8 eV off."}, "notes": ["Charges from +2 to −2 were calculated, in a supercell of 48 atoms whose images lie 11.8 Å apart. There, at one mean-value k-point, away from Γ, VASP relaxed 24 defect structures with PBEsol, and then, with r²SCAN+rVV10, the best at each charge that the defect held. A relaxation stops, often at its first step in the second functional, once it is predicted to gain under 4 meV more in the first or 8 meV in the second, and that gain is counted. One that runs out of steps may have up to 50 meV left. The size correction (after Kumagai and Oba) uses a static permittivity of 10.3 to 10.4 by axis.", "The remaining notes are on the crystal's structure and ground state.", "Without spin–orbit coupling, a narrow gap in r²SCAN+rVV10 of a compound of Sb, Te, Hg or Tl can be too wide as well as too narrow.", "With spin–orbit coupling a gap in r²SCAN+rVV10 is usually too narrow, so it needn't be nearer the real one than the gap without."], "caution": "Some of these results are doubtful; see the notes after them.", "values": {"host_band_gap_eV": 1.35, "stable_charges": [2, 1, 0], "transition_levels": [{"charges": "+2/+1", "above_valence_band_eV": 0.04, "below_conduction_band_eV": 1.32}, {"charges": "+1/0", "above_valence_band_eV": 0.31, "below_conduction_band_eV": 1.04}], "formation_energy_with_fermi_level_at_valence_band_top_eV": {"+2": 1.3, "+1": 1.34, "0": 1.65}, "formation_energy_with_fermi_level_in_mid_gap_eV": 1.65, "growth_for_these_energies": {"favours_the_defect": "most", "chemical_potentials_from_elements_at_0_K_eV": {"Te": 0.0}, "in_equilibrium_with": ["the phases into which the crystal would decompose, in its place", "elemental Te"]}, "opposite_growth": {"chemical_potentials_from_elements_at_0_K_eV": {"Te": -1.03}, "in_equilibrium_with": ["the phases into which the crystal would decompose, in its place", "elemental Cd", "solid CdTe from the Materials Project"], "adds_to_formation_energy_eV": 1.03}, "unpaired_electrons": {"+2": 0, "+1": 1, "0": 0}, "capture_of_a_carrier": {"charge_before": 1, "captures": "electron", "zero_phonon_line_eV": 1.04, "relaxation_energy_eV": 0.3, "mean_phonon_energy_meV": 14, "huang_rhys_factor": 21.7, "classical_barrier_to_nonradiative_capture_eV": 0.47, "emission_peak_if_radiative_eV": 0.75, "emission_width_at_300_K_eV": 0.3}}, "structure": {"cell": {"a": 4.47, "c": 6.284}, "sites": [["Cd", "2g", 0, 0.5, 0.2679], ["Te", "1a", 0, 0, 0], ["Se", "1c", 0.5, 0.5, 0.5]], "relaxed_in": "r²SCAN+rVV10", "starting_structure": "a calculated one from the Materials Project"}, "ground_state": {"method": "r²SCAN+rVV10", "program": "our DFT code", "energy_above_hull_meV_per_atom": 15, "magnetic_order": "none"}, "notes_on_the_results": {"notes": ["Aligned by the mean electrostatic potential, HSE06's valence-band top lies 0.23 eV below r²SCAN+rVV10's, and its conduction-band bottom 0.22 eV above r²SCAN+rVV10's, whose gap is 0.90 eV with the supercell's settings. These values leave out spin–orbit coupling, which narrows the ground state's gap by 0.22 eV. Unless it is said below, a deep level stays put while those edges move, so its depth changes by that edge's shift.", "At a charge of 0, it has 1 Se at 2.55 Å and 2 Cd at 2.75 to 2.82 Å, and one Se atom has moved 1.5 Å away from it. At a charge of +1, with one unpaired electron and 65% of the atoms' spin on one Te and one Se, it has 1 Se at 2.48 Å and 2 Cd at 2.83 to 2.91 Å, and one Se atom has moved 1.5 Å away from it. At a charge of +2, it has 1 Se at 2.72 Å and 4 Cd at 2.87 to 3.09 Å, and one Se atom has moved 2.6 Å away from it.", "These energies put the crystal 15 meV per atom above its competing phases of other formulas, which is within the functional's error, so it is taken as level with them, which narrows the chemical potentials' range or fixes them.", "At a charge of +1 the defect can capture an electron from the conduction-band bottom, which frees 1.04 eV. The atoms then move, by 5.9 amu^½ Å in mass-weighted distance, and give 0.30 eV to phonons, so the emission peaks at 0.75 eV. Of that relaxation, 0.08 eV is the correction for the cell's size, mostly for the ions' polarisation beyond it. The motion and its forces are only those within the cell. By the forces that set off that motion, the phonons' mean energy is 14 meV, and so the Huang–Rhys factor is 22. That makes the band 0.15 eV wide at half its height in the cold, and 0.30 eV at 300 K. The two states' parabolas cross 0.47 eV up, which is the classical barrier to capture without light. Any error in HSE06's gap passes into these energies. Stiff modes rule the phonons' mean energy, so the Huang–Rhys factor is a lower bound. In our tests in GaN, this method's emission peaks were 0.15 to 0.9 eV too low.", "That near the valence-band top, and at so high a charge, (+2/+1) may not lie in the gap at all, given the error of the correction for the cell's size.", "With the Fermi level at the valence-band top, the formation energy is 4.55 eV at a charge of −1 and 6.38 eV at −2. By these runs those charges are never stable, and in a larger cell the defect may not keep them.", "The level (+2/+1) lies inside r²SCAN's own valence band, and would leave the gap if it moved with that edge to HSE06's. Each charge's spin was chosen at a k-point that splits degenerate levels, and in PBEsol unless another came close there, so a higher one may be the true one. Only its likeliest places were calculated, so a lower one may have been missed. At a charge of +2 it has pushed one Se so far that it may have taken that atom's site, and left that atom as the interstitial. The two may then cost less apart. Only the nearest neighbours are listed, so longer bonds may be left out."]}, "run_times": {"this_property": ["Our DFT code, r²SCAN single point, 2 runs (4 atoms): 7 s (72 k-points) and 9 s (294 k-points) on 4 vCPUs (AMD EPYC).", "Our DFT code, r²SCAN single point with band energies, 3 runs (4 atoms, 245 k-points): from 7 s (bands at 3 k-points) to 16 s (bands at 100 k-points) on 4 vCPUs (AMD EPYC), summing to 33 s.", "Our DFT code, HSE06 single point (4 atoms, 108 k-points): 19 s on 16 vCPUs (AMD EPYC).", "Our DFT code, r²SCAN DFPT Γ-point phonons, permittivity and Born charges with their ground state (4 atoms, 245 k-points, 1,296-point k-mesh for the density and further k-points of its own for the field's response): 25 s on 16 vCPUs (AMD EPYC).", "pydefect, finite-size charge corrections, 21 runs: 2 to 3 s each on 4 vCPUs, summing to 48 s.", "Its runs, timed or not, include those on the perfect crystal, and any on an element, but not those behind its hull of competing phases."]}}